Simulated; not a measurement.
{"formula": "Ni2PdF8", "space_group": "C2/m", "property": "phonon spectrum", "method": {"name": "harmonic phonons by finite displacements in r²SCAN+U", "program": "The DFT code for the forces and phonopy 4.13 for the interpolation, with our own scripts for the force constants and sums", "known_error": "In our tests of r²SCAN on magnetic insulators, mostly with a U, the highest optical frequency at Γ, without any longitudinal shift, was typically 1% from the measured one and at worst 35% (17 crystals), and the entropy, which lacks the spins' part, up to 22% too low (4)."}, "notes": ["The force constants are from frozen waves at 6 distinct wavevectors, on a superlattice that is at least 8 Å across.", "The LO–TO splitting is from Born charges and ε∞ found by perturbation theory with PBEsol+U, on the crystal as relaxed in PBEsol+U, with a U of 6.2 eV on Ni, so the longitudinal modes and the highest frequency are less sure than the rest.", "The optical frequencies at Γ are without the shift of the longitudinal modes.", "On a superlattice under 10 Å across the displacements may be off by 5% or more, since it has few of the long waves on which they rest.", "The sums over the modes are given whether or not the crystal survives to each temperature, and leave out anharmonicity, thermal expansion and the spins' part.", "An instability between the calculated wavevectors could be missed, as could a weak one to a uniform strain.", "The Debye temperature is that of a Debye spectrum with the same mean frequency, and can lie far from the usual one, which rests on the sound waves.", "The dispersion's lines are in the reciprocal axes of the conventional cell, and run from Γ up to the wave that doubles the primitive cell. A point with * is interpolated, which is least sure for the lowest branches, and can make a real mode imaginary. At ζ = 0 the longitudinal modes have their shift for that direction. On a superlattice under 10 Å across, a low mode with * can be off by half or more, as one was in our test of HfVGe.", "Wavevectors q are in the reciprocal axes of the conventional cell.", "The remaining notes are on the crystal's structure and ground state.", "In our tests on five chlorides and bromides, the gap in r²SCAN with a U was up to 1.5 eV too narrow. We have tested no fluoride, whose gap may be several eV too narrow.", "r²SCAN+U can choose the wrong magnetic order, or give one to a crystal that really has none."], "structure": {"cell": {"a": 9.162, "b": 6.687, "c": 4.16, "beta": 91.95}, "sites": [["Ni", "4i", 0.3825, 0, 0.2304], ["Pd", "2a", 0, 0, 0], ["F", "4i", 0.1711, 0, 0.2784], ["F", "4i", 0.402, 0, 0.7376], ["F", "8j", 0.1042, 0.2025, 0.7701]], "relaxed_in": "r²SCAN+U (U = 2.4 eV on Ni)", "starting_structure": "a calculated one from the Alexandria database"}, "values": {"has_imaginary_modes": false, "highest_frequency_cm-1": 649, "optical_frequencies_at_gamma_cm-1": [78, 116, 130, 148, 168, 176, 181, 196, 220, 235, 242, 258, 276, 278, 291, 296, 321, 348, 356, 367, 374, 378, 406, 429, 536, 538, 565, 572, 573, 604], "highest_longitudinal_frequency_at_gamma_cm-1": 649, "frequencies_at_zone_boundary_cm-1": {"q = (0, 0, 1/2)": [37, 72, 76, 118, 130, 133, 160, 185, 193, 198, 211, 215, 216, 238, 262, 279, 283, 286, 317, 319, 340, 345, 368, 374, 412, 424, 430, 536, 538, 561, 571, 571, 622], "q = (1, 0, 0)": [58, 59, 97, 103, 109, 136, 140, 147, 181, 191, 196, 210, 220, 230, 258, 273, 280, 302, 313, 324, 349, 352, 362, 368, 386, 406, 427, 538, 543, 559, 572, 576, 635], "q = (1/2, 1/2, 0)": [65, 79, 85, 96, 125, 131, 151, 167, 173, 174, 191, 208, 224, 233, 262, 273, 285, 288, 300, 322, 336, 358, 366, 373, 392, 418, 439, 536, 552, 560, 572, 573, 635], "q = (1/2, 1/2, 1/2)": [83, 84, 117, 124, 140, 159, 159, 166, 182, 193, 202, 218, 229, 229, 245, 268, 283, 294, 304, 312, 340, 356, 372, 372, 402, 417, 434, 537, 548, 565, 569, 573, 613], "q = (1, 0, 1/2)": [86, 100, 120, 135, 135, 153, 161, 163, 166, 187, 202, 203, 226, 236, 249, 281, 286, 290, 307, 322, 324, 366, 367, 384, 385, 427, 429, 539, 543, 561, 572, 573, 615]}, "dispersion_cm-1": {"(ζ, 0, 0)": {"ζ = 0": [0, 0, 0, 78, 116, 130, 148, 168, 181, 183, 196, 220, 235, 242, 258, 276, 278, 291, 296, 321, 348, 357, 367, 374, 379, 406, 456, 535, 538, 565, 573, 586, 647], "ζ = 1/2*": [39, 46, 92, 93, 109, 123, 140, 166, 185, 185, 196, 213, 215, 234, 258, 278, 280, 300, 311, 315, 342, 360, 363, 368, 380, 418, 438, 537, 537, 569, 571, 579, 641], "ζ = 1": [58, 59, 97, 103, 109, 136, 140, 147, 181, 191, 196, 210, 220, 230, 258, 273, 280, 302, 313, 324, 349, 352, 362, 368, 386, 406, 427, 538, 543, 559, 572, 576, 635]}, "(0, ζ, 0)": {"ζ = 0": [0, 0, 0, 78, 116, 130, 148, 168, 176, 181, 196, 223, 235, 242, 262, 276, 291, 296, 302, 321, 348, 356, 374, 378, 381, 406, 429, 535, 538, 572, 573, 604, 628], "ζ = 1/2*": [49, 65, 87, 105, 121, 134, 149, 153, 171, 179, 209, 218, 219, 240, 260, 270, 285, 287, 300, 316, 340, 363, 374, 377, 387, 407, 436, 528, 547, 561, 570, 610, 614], "ζ = 1": [58, 59, 97, 103, 109, 136, 140, 147, 181, 191, 196, 210, 220, 230, 258, 273, 280, 302, 313, 324, 349, 352, 362, 368, 386, 406, 427, 538, 543, 559, 572, 576, 635]}, "(0, 0, ζ)": {"ζ = 0": [0, 0, 0, 78, 122, 130, 148, 168, 177, 181, 196, 220, 235, 242, 258, 277, 278, 291, 321, 348, 351, 363, 367, 374, 391, 406, 433, 535, 538, 565, 573, 578, 622], "ζ = 1/4*": [45, 46, 68, 97, 127, 142, 157, 168, 177, 190, 200, 212, 231, 244, 263, 276, 277, 300, 314, 321, 347, 351, 367, 384, 403, 411, 434, 536, 538, 563, 571, 575, 622], "ζ = 1/2": [37, 72, 76, 118, 130, 133, 160, 185, 193, 198, 211, 215, 216, 238, 262, 279, 283, 286, 317, 319, 340, 345, 368, 374, 412, 424, 430, 536, 538, 561, 571, 571, 622]}}, "density_of_states": {"bin_width_cm-1": 40, "percent_of_modes": [0, 4, 8, 9, 11, 10, 7, 10, 8, 8, 7, 0, 0, 6, 9, 3, 0]}, "mean_frequency_cm-1": 303, "mean_frequency_by_element_cm-1": {"Ni": 222, "Pd": 276, "F": 327}, "debye_temperature_of_the_mean_frequency_K": 581, "widest_gap_cm-1": 70, "branch_groups": [{"branches": 27, "range_cm-1": [0, 458], "kinetic_energy_percent": {"F": 70, "Ni": 22}}, {"branches": 2, "range_cm-1": [528, 552], "kinetic_energy_percent": {"F": 97}}, {"branches": 4, "range_cm-1": [559, 649], "kinetic_energy_percent": {"F": 81, "Pd": 19}}], "zero_point_energy_meV_per_atom": 56.3, "vibrational_free_energy_meV_per_atom": {"50 K": 56, "100 K": 54, "200 K": 44, "298 K": 25, "600 K": -70, "1000 K": -254}, "vibrational_entropy_J_per_K_mol_atoms": {"50 K": 1.4, "100 K": 5.5, "200 K": 14.5, "298 K": 22.0, "600 K": 37.6, "1000 K": 49.9}, "isochoric_heat_capacity_J_per_K_mol_atoms": {"50 K": 3.2, "100 K": 9.1, "200 K": 16.9, "298 K": 20.4, "600 K": 23.6, "1000 K": 24.5}, "isochoric_specific_heat_at_298_K_J_per_g_K": 0.598, "mean_on_site_force_constant_N_per_m": {"Ni": 209, "Pd": 729, "F": 147}, "rms_displacement_along_one_axis_at_298_K_Å": {"Ni": 0.08, "Pd": 0.073, "F": 0.109}, "rms_displacement_along_one_axis_at_0_K_Å": {"Ni": 0.041, "Pd": 0.033, "F": 0.062}, "rms_displacement_by_axis_at_298_K_Å": {"Ni": {"a": 0.081, "b": 0.079, "c": 0.08}, "Pd": {"a": 0.074, "b": 0.065, "c": 0.079}, "F": {"a": 0.109, "b": 0.112, "c": 0.105}}}, "ground_state": {"method": "r²SCAN+U", "program": "dft", "energy_above_hull_meV_per_atom": 69, "magnetic_order": "antiferromagnetic"}, "notes_on_the_results": {"notes": ["The zone's boundary is listed only where a wave doubles the cell. The softest mode there has 99% of its kinetic energy on F. F moves furthest.", "The forces are those of its calculated antiferromagnetic order at 0 K."]}, "run_times": {"this_property": ["r²SCAN+U single point, 92 runs (spin-polarised): from 19 s (22 atoms, 96 k-points) to 4.4 min (44 atoms, 48 k-points) on 16 vCPUs (Intel Xeon), summing to 2.7 h.", "PBEsol+U single point (22 atoms, 48 k-points, spin-polarised): 16 s on 4 vCPUs (Intel Xeon).", "PBEsol+U single point (22 atoms, 144 k-points, spin-polarised): 15 s on 16 vCPUs (Intel Xeon).", "PBEsol+U relaxation (22 atoms, 48 k-points, spin-polarised, 5 steps): 11 s on 16 vCPUs (Intel Xeon).", "PBEsol+U single point with band energies, 3 runs (22 atoms, 144 k-points, spin-polarised): from 23 s (bands at 8 k-points) to 49 s (bands at 88 k-points) on 16 vCPUs (Intel Xeon), summing to 1.9 min.", "PBEsol+U DFPT permittivity and Born charges with their ground state (22 atoms, 60 k-points, further k-points of its own for the field's response, spin-polarised): 1.9 min on 16 vCPUs (Intel Xeon).", "phonopy, phonon spectrum and thermal properties from given force constants (11 atoms): 3 s on 4 vCPUs (AMD EPYC).", "phonopy, phonon density of states from given force constants (11 atoms): 2 s on 4 vCPUs (AMD EPYC).", "phonopy, phonon dispersion from given force constants (11 atoms): 2 s on 4 vCPUs (Intel Xeon).", "Together these used 44 vCPU-hours."]}}